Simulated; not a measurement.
{"material": "amorphous La₃₆Ti₃₅Al₂₉ oxide", "family": "amorphous high-κ oxides", "design": {"base": "Al", "second": "Ti", "second_percent": 35, "third": "La", "third_percent": 36, "fourth": null, "fourth_percent": 0, "nitrogen": 0}, "nominal_atomic_percent": {"Al": 10.84, "La": 13.46, "O": 62.62, "Ti": 13.08}, "method": "One cell of this glass, which learned potentials quenched from the melt and DFT then relaxed. One cell's values scatter about the glass's. Springs kept the hot anions from pairing. So fast a quench leaves more disorder than a real glass has, and the composition may really crystallise or unmix. VASP then calculated the cells in r²SCAN+rVV10 at one k-point, without spin. A cell counts as relaxed if no force is over 0.15 eV/Å. A learned potential proposes how the ions follow a strain or a field, and directions in which it slides are pinned. That can leave one cell's modulus a fifth too high. The moduli are Voigt's averages, an upper bound. Neighbours are counted within 1.32 times the cation's usual distance to its three nearest anions, and their means are over the cations. The mean bond length averages each kind of bond's median. The formation energy is from the elements' crystals and molecules, whose runs had their own cutoff and k-meshes, with no correction. The electrons' responses are plain r²SCAN's. The spectrum is of independent electrons on a finer mesh, with the empty bands raised by HSE06's shift. Tauc's line is fitted where α is 30,000 to 200,000 per cm, and no gap is given where it ends well below the cells' lowest transitions. The index is at 633 nm, from ε∞ in a finite field, with that spectrum's dispersion.", "check_against_measurements": {"summary": "Against measurements on dense films and bulk glasses of oxides and oxynitrides, this method's mean error, and its root-mean-square error in a change, were: density 1% low and 5% (45 cases); Young's modulus 18% low and 21% (29 cases); index 1% high and 3% (34 cases); dielectric constant κ 3% low and 37% (76 cases); Tauc gap 13% low and 23% (31 cases, and 1 with no value). Over amorphous materials of all sorts, they were 1% high and 2% for 50 bond lengths, and 1% high and 13% for 53 coordination numbers. No formation energy or thermal conductivity was compared.", "properties": {"density": {"bar": "met", "least_change_taken_as_resolved": "12%"}, "Young's modulus": {"bar": "missed, with an error in a change of 21% (23% among films), against a bar of 11% and 64% for predicting no change", "least_change_taken_as_resolved": "26%"}, "refractive index": {"bar": "missed, with an error in a change of 4.1% among films, against a bar of 3.5% and 19% for predicting no change", "least_change_taken_as_resolved": "7%"}, "dielectric constant κ": {"bar": "missed, with an error in a change of 37% (45% among films), against a bar of 15% and 90% for predicting no change", "least_change_taken_as_resolved": "57%"}, "Tauc gap": {"bar": "missed, with an error in a change of 23%, against a bar of 9% and 39% for predicting no change", "least_change_taken_as_resolved": "26%"}, "mean bond length": {"bar": "missed, with an error in a change of 2.7% among films, against a bar of 2% and 22% for predicting no change", "least_change_taken_as_resolved": "4%"}, "mean coordination number": {"bar": "missed, with an error in a change of 13% (15% among films), against a bar of 10% and 69% for predicting no change", "least_change_taken_as_resolved": "17%"}}}, "known_limit": "In the comparison with measurements, five of nine films with much La or Zr had a calculated κ of 1.6 to 1.8 times the measured one, though two of LaLuO₃ had a third too little. So a rise in κ that comes from adding either may not be real.", "atoms_in_the_cell": {"Al": 11, "La": 13, "O": 62, "Ti": 13}, "density_g_per_cm3": 4.782, "youngs_modulus_gpa": 117.22, "mean_coordination": 5.811, "mean_bond_length_angstrom": 2.166, "formation_energy_ev_per_atom": -3.491, "static_dielectric_constant": 18.985, "refractive_index": 2.053, "tauc_gap_ev": 4.494, "bulk_modulus_gpa": 101.044, "shear_modulus_gpa": 44.855, "electronic_dielectric_constant": 4.062, "hse06_gap_between_levels_at_gamma_ev": 4.2, "failures": [], "structure_from_the_learned_potential": {"cubic_cell_side_angstrom": 10.88, "positions_angstrom": {"Al": [[4.669, 9.249, 1.395], [9.212, 3.451, 9.887], [3.505, 3.686, 3.266], [6.74, 7.586, 7.353], [9.074, 0.069, 9.541], [7.933, 9.602, 2.362], [9.303, 3.947, 2.248], [6.159, 9.97, 9.521], [3.716, 1.029, 1.705], [9.389, 1.178, 3.742], [1.661, 6.11, 6.302]], "La": [[5.522, 10.8, 4.176], [1.067, 2.751, 4.87], [3.274, 0.041, 8.761], [3.537, 3.398, 10.577], [0.631, 1.33, 1.048], [0.358, 8.555, 0.553], [1.556, 9.549, 4.074], [7.166, 1.721, 0.793], [4.191, 3.974, 6.813], [9.304, 5.657, 6.824], [7.455, 1.556, 7.209], [8.199, 7.179, 10.366], [3.891, 7.274, 9.65]], "O": [[2.345, 5.035, 3.528], [10.397, 7.546, 3.957], [0.18, 1.293, 3.303], [6.141, 3.323, 8.141], [6.216, 9.526, 2.159], [5.634, 0.449, 8.565], [1.076, 3.403, 10.275], [2.466, 5.528, 0.481], [1.67, 4.329, 6.954], [8.798, 8.261, 1.626], [0.502, 6.766, 7.488], [10.64, 9.256, 6.3], [1.017, 10.424, 8.19], [10.382, 10.765, 10.642], [3.902, 7.684, 1.214], [8.389, 0.417, 2.503], [9.07, 10.738, 7.786], [6.076, 6.21, 0.001], [2.785, 2.477, 8.432], [1.056, 10.082, 1.909], [7.623, 10.354, 10.417], [6.701, 6.52, 2.629], [3.807, 9.633, 5.117], [7.414, 3.927, 2.306], [1.526, 7.19, 2.487], [0.323, 5.331, 5.141], [5.718, 4.662, 4.742], [10.488, 6.15, 0.076], [9.351, 0.487, 5.338], [0.35, 4.247, 2.193], [0.126, 2.106, 7.125], [1.428, 0.499, 5.579], [5.868, 3.622, 0.088], [2.018, 7.666, 5.426], [8.152, 3.711, 6.103], [8.562, 1.854, 9.47], [6.938, 10.303, 6.119], [3.438, 6.137, 6.697], [4.48, 4.757, 2.166], [8.059, 4.751, 10.097], [9.465, 3.018, 0.741], [7.899, 6.238, 4.82], [3.065, 1.046, 0.062], [9.457, 5.661, 2.697], [9.908, 8.41, 9.253], [4.266, 7.044, 3.826], [3.441, 2.897, 4.825], [6.612, 2.012, 4.843], [3.696, 10.317, 2.436], [2.784, 2.469, 2.204], [9.138, 2.953, 3.749], [5.345, 1.49, 2.103], [6.403, 8.366, 8.868], [1.742, 8.3, 9.519], [8.361, 7.981, 6.822], [4.435, 5.034, 9.095], [5.709, 7.516, 5.929], [3.772, 8.721, 7.709], [7.043, 5.979, 8.035], [10.186, 4.125, 8.586], [4.747, 9.632, 10.55], [8.127, 9.017, 4.073]], "Ti": [[0.08, 0.171, 6.757], [0.769, 4.903, 0.474], [0.983, 3.251, 8.217], [7.364, 3.563, 4.522], [5.992, 6.403, 4.368], [8.569, 9.592, 5.942], [6.164, 5.063, 1.446], [8.728, 7.21, 3.427], [3.239, 6.451, 2.43], [0.433, 8.491, 8.163], [3.78, 8.032, 6.044], [0.449, 5.903, 3.414], [6.32, 4.68, 9.281]]}}, "structure_relaxed_by_dft": {"cubic_cell_side_angstrom": 10.888, "positions_angstrom": {"Al": [[4.664, 9.261, 1.389], [9.224, 3.465, 9.902], [3.509, 3.695, 3.269], [6.757, 7.604, 7.358], [9.074, 0.088, 9.556], [7.937, 9.609, 2.341], [9.316, 3.948, 2.261], [6.159, 9.986, 9.522], [3.72, 1.033, 1.717], [9.394, 1.176, 3.746], [1.657, 6.117, 6.298]], "La": [[5.549, 10.784, 4.173], [1.067, 2.75, 4.87], [3.274, 0.046, 8.777], [3.542, 3.408, 10.597], [0.639, 1.324, 1.058], [0.342, 8.554, 0.57], [1.547, 9.566, 4.083], [7.18, 1.734, 0.799], [4.172, 3.98, 6.822], [9.308, 5.679, 6.839], [7.476, 1.551, 7.206], [8.187, 7.169, 10.356], [3.898, 7.279, 9.655]], "O": [[2.349, 5.046, 3.526], [10.404, 7.565, 3.944], [0.18, 1.285, 3.312], [6.157, 3.344, 8.111], [6.218, 9.521, 2.15], [5.63, 0.452, 8.556], [1.075, 3.392, 10.289], [2.464, 5.511, 0.498], [1.666, 4.339, 6.961], [8.802, 8.263, 1.613], [0.502, 6.779, 7.479], [10.635, 9.274, 6.281], [1.024, 10.41, 8.186], [10.387, 10.783, 10.649], [3.898, 7.694, 1.207], [8.395, 0.415, 2.508], [9.088, 10.757, 7.806], [6.064, 6.212, 10.884], [2.791, 2.477, 8.431], [1.079, 10.086, 1.906], [7.618, 10.382, 10.427], [6.714, 6.512, 2.628], [3.819, 9.638, 5.123], [7.429, 3.927, 2.298], [1.527, 7.19, 2.486], [0.321, 5.343, 5.149], [5.733, 4.661, 4.751], [10.487, 6.138, 0.1], [9.347, 0.496, 5.348], [0.347, 4.234, 2.222], [0.128, 2.111, 7.138], [1.423, 0.504, 5.592], [5.872, 3.618, 0.07], [2.02, 7.672, 5.421], [8.174, 3.714, 6.1], [8.566, 1.871, 9.483], [6.946, 10.301, 6.124], [3.429, 6.145, 6.697], [4.487, 4.751, 2.161], [8.061, 4.753, 10.135], [9.492, 3.03, 0.745], [7.901, 6.265, 4.829], [3.067, 1.051, 0.071], [9.467, 5.662, 2.715], [9.914, 8.393, 9.256], [4.28, 7.04, 3.818], [3.436, 2.903, 4.829], [6.601, 2.005, 4.864], [3.707, 10.328, 2.444], [2.788, 2.478, 2.203], [9.142, 2.947, 3.753], [5.355, 1.495, 2.097], [6.405, 8.381, 8.872], [1.728, 8.297, 9.549], [8.377, 7.992, 6.82], [4.45, 5.042, 9.09], [5.709, 7.513, 5.95], [3.76, 8.724, 7.723], [7.088, 6.006, 8.067], [10.2, 4.138, 8.601], [4.744, 9.645, 10.55], [8.126, 9.034, 4.063]], "Ti": [[0.077, 0.167, 6.764], [0.761, 4.886, 0.494], [0.988, 3.251, 8.226], [7.366, 3.556, 4.533], [5.998, 6.406, 4.378], [8.579, 9.593, 5.917], [6.172, 5.067, 1.443], [8.729, 7.211, 3.419], [3.242, 6.451, 2.417], [0.44, 8.493, 8.183], [3.778, 8.041, 6.051], [0.452, 5.915, 3.421], [6.322, 4.679, 9.274]]}}, "run_times": ["melt and quench on the learned potential PET-MAD-S 1.6 (with VASP's single points, to correct its pressure), 6 runs (99 atoms): 4,095 to 9,598 s each on 4 vCPUs (AMD EPYC, Intel Xeon).", "r²SCAN+rVV10 relaxation in VASP, 6 runs (99 atoms): 431 to 2,386 s each on 16 vCPUs (AMD EPYC, Intel Xeon).", "r²SCAN response to a field in VASP, 4 runs (99 atoms): 2,278 to 3,212 s each on 16 vCPUs (AMD EPYC).", "r²SCAN+rVV10 force constants in VASP, 4 runs (99 atoms): 881 to 1,585 s each on 16 vCPUs (AMD EPYC).", "r²SCAN+rVV10 elastic constants in VASP, 6 runs (99 atoms): 1,432 to 3,209 s each on 16 vCPUs (AMD EPYC, Intel Xeon).", "HSE06 levels in VASP, 4 runs (99 atoms): 334 to 577 s each on 16 vCPUs (AMD EPYC).", "r²SCAN optical spectrum in VASP, 4 runs (99 atoms): 948 to 1,152 s each on 16 vCPUs (AMD EPYC, Intel Xeon)."]}